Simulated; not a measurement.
{"molecule": "Rh(acac)(C2H4)", "what": "How (acetylacetonato)(ethylene)rhodium ionises, takes up an electron and breaks into ions, in the gas", "formula": "C7H11O2Rh", "ligands": {"acac": "acetylacetonato", "C2H4": "ethylene"}, "about": "Each species is calculated as one molecule in vacuum, in its lowest form found. Molecules are chosen to fill series, and some have never been made.", "series": ["The ions of M(acac)(C2H4), in the gas", "The ions of Rh(C2H4)X, in the gas", "The ions of Rh(acac)L (L neutral), in the gas", "The ions of Rh(acac)(C2H4)ₙ, in the gas", "Ions by the loss of acac from M(acac)(C2H4), in the gas", "Ions by the loss of X from Rh(C2H4)X, in the gas", "Ions by the loss of acac from Rh(acac)L (L neutral), in the gas", "Ions by the loss of acac from Rh(acac)(C2H4)ₙ, in the gas", "Ions by the loss of C2H4 from M(acac)(C2H4), in the gas", "Ions by the loss of C2H4 from Rh(C2H4)X, in the gas", "Ions by the loss of L from Rh(acac)L (L neutral), in the gas"], "method": {"program": "PySCF 2.15.1, with density fitting. Our own code converges most of its orbitals, by direct minimisation, moves the atoms, and does some of its sums in a faster order.", "structures": "Relaxed in ωB97X-D3(BJ) and def2-TZVP (def2-SVP on C and H past 12 atoms), with core potentials beyond Kr, and with diffuse s and p functions for an anion. Differences of its forces gave the harmonic vibrations. Hirshfeld's charges and spins rest on spherical, spin-restricted Hartree–Fock atoms in their ground configurations, with fractional fillings.", "search": "A neutral's shapes, conformers and spins were searched with the learned potential OrbMol-v2, and then with DFT. Each ion was relaxed in its likely spins, first in def2-SVP, from the neutral's structure, from forms that the potential proposed and, with up to 8 atoms, from stretched and bent ones. It's the lowest form that any start reached, even if its bonds changed. Other isomers weren't searched for, and may lie lower.", "energies": "Differences of single points on those structures, with all electrons and scalar relativity (X2C), in x2c-TZVPPall with diffuse s, p and d functions (on H, x2c-TZVPall with a diffuse s). Each electronic state is the lowest found in ωB97X-D3(BJ), and the other methods start from it. Open shells are unrestricted, and so is a singlet where that was found to lower it. The main method is ωB97M-V, whose VV10 term is added after convergence, and B2GP-PLYP is a double hybrid. Each species has the spin that is lowest in ωB97M-V, unless all three other functionals put another lower. PBE0, and r²SCAN more so, tend to spread a hole or an extra electron too widely, which makes such ions too stable. An anion counts only if it holds its electron, in ωB97M-V and at its own structure, since the energy of one that doesn't depends on the basis.", "shared_terms": "Every method's value includes the same spin–orbit shift, from two-component X2C with Boettger's screening, in a split-valence basis, with 30% exact and 70% non-collinear Slater exchange, whose spin part is scaled where a transition metal's spin would otherwise change. In tests that scaling itself lowered a state by up to 0.14 eV (2% of an ionisation energy), and which states had it isn't recorded. The shift can also miss much of a degenerate level's lowering, which matters most in small radicals of heavy metals. Adiabatic values and thresholds are for 0 K, with the same unscaled zero-point energies. Vertical ones have none. An affinity is positive where the anion lies below the neutral.", "neutrals_whose_search_was_refined_in_PBE0-D3(BJ)_in_dft": ["Rh(acac)(C2H4)", "acac", "Rh(acac)", "C2H4"]}, "checks_against_measurements": ["On 24 measured vertical ionisation energies of transition metals' compounds (d⁰ and d¹⁰ halides and oxides, metallocenes and two carbonyls), ωB97M-V is off by a mean of 0.22 eV (2.3%), which passes the limit of 5% that was set beforehand, as do its trends. It had no case like this one, so this counts as unchecked.", "On 23 measured adiabatic ionisation energies of transition metals' compounds (small oxides, carbonyls, Cp compounds and three monofluorides), ωB97M-V is off by a mean of 0.22 eV (2.9%), which passes the limit of 5% that was set beforehand, as do its trends. It had no case like this one, so this counts as unchecked.", "On 36 measured adiabatic electron affinities of transition metals' compounds (mostly oxides and carbonyls, with only two halides), ωB97M-V is off by a mean of 0.20 eV (9.8%), which passes the limit of 12% that was set beforehand, as do its trends. It had no case like this one, so this counts as unchecked.", "On 14 measured vertical detachment energies (two thirds of them of metal halides' closed-shell anions), ωB97M-V is off by a mean of 0.13 eV (2.7%), but that is too few to judge. It gave no value for 1 more. Its mean signed error is -2.0%, and its largest is 0.22 eV. Its differences between related molecules are 17% off, and 5 of the 5 that are clearly not zero have the right sign. The other methods' mean errors are PBE0-D3(BJ) 11.1% on 14, r²SCAN-D4 15.0% on 14, B2GP-PLYP-D3(BJ) 5.4% on 14, CCSD(T) 1.2% on 14.", "On 16 measured thresholds of dissociative ionisation (of halomethanes, three hydrides and three carbonyls), ωB97M-V is off by a mean of 0.25 eV (2.1%), which passes the limit of 3% that was set beforehand, as do its trends. It had no case like this one, so this counts as unchecked.", "Vertical affinities and the other thresholds have no check of their own."], "check_of_the_search": "120 of these molecules, of up to 25 atoms, were drawn at random and calculated again from other starts, with twice the search. Of 63 main-group ones, 59 kept their ionisation energies and adiabatic affinity within 0.05 eV (about 0.5% of an ionisation energy), and in 1 a value changed by over 0.2 eV or only one search found the ion. Of 57 with a transition metal, 54 kept their ionisation energies and adiabatic affinity within 0.05 eV (about 0.5% of an ionisation energy), and in none a value changed by over 0.2 eV or only one search found the ion.", "check_in_a_second_code": "Psi4 1.11 repeated ωB97M-V's single points for 56 small molecules drawn at random, from its own first guess and with no search for the electronic state. Of 99 adiabatic ionisation energies and affinities, 88 agree within 0.02 eV (about 0.2% of an ionisation energy, or 1% of an affinity), and 9 differ by over 0.1 eV. In 8 of those Psi4's total energies are the higher, as they would be if it stopped in a higher state. The median difference is 0.3 meV. ", "doubts": ["Some of these results are doubtful; see the notes after them."], "ionisation": {"vertical_ionisation_energy": {"eV": {"ωB97M-V": 7.21, "PBE0-D3(BJ)": 7.06, "r²SCAN-D4": 6.99, "B2GP-PLYP-D3(BJ)": 7.31}, "agreement": "They agree on its sign, and span 0.32 eV (4% of ωB97M-V's).", "of_which_eV": {"spin–orbit": -0.03}}, "adiabatic_ionisation_energy": {"eV": {"ωB97M-V": 7.01, "PBE0-D3(BJ)": 6.93, "r²SCAN-D4": 6.9, "B2GP-PLYP-D3(BJ)": 7.16}, "agreement": "They agree on its sign, and span 0.26 eV (4% of ωB97M-V's).", "of_which_eV": {"zero-point": 0.01, "spin–orbit": -0.03}}, "the_ion's_relaxation_from_the_neutral's_structure_in_ωB97M-V_eV": -0.21, "the_orbital_that_is_emptied_in_ωB97M-V": {"percent_on": {"Rh 4d": 86, "Rh 5s": 6, "O 2p": 4}, "rms_radius_Å": 1.2, "without_that_electron_it_is_a": "doublet"}}, "attachment": {"vertical_electron_affinity": {"eV": {"ωB97M-V": 0.32, "PBE0-D3(BJ)": 0.48, "r²SCAN-D4": 0.66, "B2GP-PLYP-D3(BJ)": 0.69}, "agreement": "They agree on its sign, and span 0.37 eV (116% of ωB97M-V's).", "of_which_eV": {"spin–orbit": -0.01}}, "adiabatic_electron_affinity": {"eV": {"ωB97M-V": 1.05, "PBE0-D3(BJ)": 1.02, "r²SCAN-D4": 1.0, "B2GP-PLYP-D3(BJ)": 0.96}, "agreement": "They agree on its sign, and span 0.09 eV (9% of ωB97M-V's).", "of_which_eV": {"zero-point": 0.12, "spin–orbit": 0.04}}, "anion's_vertical_detachment_energy": {"eV": {"ωB97M-V": 1.84, "PBE0-D3(BJ)": 1.76, "r²SCAN-D4": 1.79, "B2GP-PLYP-D3(BJ)": 1.83}, "agreement": "They agree on its sign, and span 0.08 eV (4% of ωB97M-V's).", "of_which_eV": {"spin–orbit": -0.02}}, "the_ion's_relaxation_from_the_neutral's_structure_in_ωB97M-V_eV": -0.57, "the_extra_electron's_orbital_in_the_relaxed_anion_in_ωB97M-V": {"percent_on": {"Rh 4d": 95}, "rms_radius_Å": 1.2, "without_that_electron_it_is_a": "triplet"}}, "breaking": {"a_threshold_is": "The least energy that an electron has to bring, for two parts at rest in their lowest forms. An ion can appear later than that, since no barrier or rate of breaking is calculated, and attachment happens only at the molecule's resonances, which aren't calculated either. A negative threshold means that the step gives out energy. To break a bond into neutrals or an ion pair, an electron usually has to excite the molecule first, which can take several eV more than the energy given. Only the breaks that are listed were calculated, and another, such as one within a ligand or the loss of H2 or HX, may need less.", "breaks": [{"parts": [{"species": "Rh(C2H4)", "name": "(ethylene)rhodium", "spins": {"Rh(C2H4)": "doublet", "Rh(C2H4)⁺": "triplet", "Rh(C2H4)⁻": "singlet"}, "in_ωB97M-V_eV": {"adiabatic ionisation energy": 7.02, "adiabatic electron affinity": 0.3}}, {"species": "acac", "name": "the neutral radical of the acetylacetonato ligand", "spins": {"acac": "doublet", "acac⁺": "singlet", "acac⁻": "singlet"}, "in_ωB97M-V_eV": {"adiabatic ionisation energy, to acac⁺ (rearranged)": 8.28, "adiabatic electron affinity": 2.71}, "notes": ["acac⁺ has 1 new O–C contact at a bonding distance (1.54 Å).", "In the search's def2-SVP, the lowest form with the neutral's bonds is a triplet 1.3 eV higher, which may not be a minimum."]}], "thresholds": [{"bond dissociation energy at 0 K": "Rh(acac)(C2H4) → Rh(C2H4) + acac", "eV": {"ωB97M-V": 3.37, "PBE0-D3(BJ)": 3.37, "r²SCAN-D4": 3.63, "B2GP-PLYP-D3(BJ)": 3.54}, "agreement": "They agree on its sign, and span 0.26 eV (8% of ωB97M-V's).", "of_which_eV": {"zero-point": -0.16, "spin–orbit": -0.04}}, {"dissociative ionisation": "e⁻ + Rh(acac)(C2H4) → Rh(C2H4)⁺ + acac + 2 e⁻", "eV": {"ωB97M-V": 10.39, "PBE0-D3(BJ)": 10.46, "r²SCAN-D4": 10.79, "B2GP-PLYP-D3(BJ)": 10.74}, "agreement": "They agree on its sign, and span 0.40 eV (4% of ωB97M-V's).", "of_which_eV": {"zero-point": -0.14, "spin–orbit": -0.04}, "dissociation_energy_of_Rh(acac)(C2H4)⁺_into_these_in_ωB97M-V_eV": 3.38}, {"dissociative ionisation": "e⁻ + Rh(acac)(C2H4) → Rh(C2H4) + acac⁺ (rearranged) + 2 e⁻", "eV": {"ωB97M-V": 11.65, "PBE0-D3(BJ)": 11.73, "r²SCAN-D4": 12.05, "B2GP-PLYP-D3(BJ)": 11.86}, "agreement": "They agree on its sign, and span 0.40 eV (3% of ωB97M-V's).", "of_which_eV": {"zero-point": -0.14, "spin–orbit": -0.04}, "dissociation_energy_of_Rh(acac)(C2H4)⁺_into_these_in_ωB97M-V_eV": 4.64}, {"dissociative attachment": "e⁻ + Rh(acac)(C2H4) → Rh(C2H4)⁻ + acac", "eV": {"ωB97M-V": 3.07, "PBE0-D3(BJ)": 2.9, "r²SCAN-D4": 2.97, "B2GP-PLYP-D3(BJ)": 3.26}, "agreement": "They agree on its sign, and span 0.36 eV (12% of ωB97M-V's).", "of_which_eV": {"zero-point": -0.19, "spin–orbit": -0.01}, "dissociation_energy_of_Rh(acac)(C2H4)⁻_into_these_in_ωB97M-V_eV": 4.12}, {"dissociative attachment": "e⁻ + Rh(acac)(C2H4) → Rh(C2H4) + acac⁻", "eV": {"ωB97M-V": 0.66, "PBE0-D3(BJ)": 0.68, "r²SCAN-D4": 0.92, "B2GP-PLYP-D3(BJ)": 0.73}, "agreement": "They agree on its sign, and span 0.26 eV (39% of ωB97M-V's).", "of_which_eV": {"zero-point": -0.15, "spin–orbit": -0.04}, "dissociation_energy_of_Rh(acac)(C2H4)⁻_into_these_in_ωB97M-V_eV": 1.71}, {"ion pair": "e⁻ + Rh(acac)(C2H4) → Rh(C2H4)⁺ + acac⁻ + e⁻", "eV": {"ωB97M-V": 7.68, "PBE0-D3(BJ)": 7.78, "r²SCAN-D4": 8.09, "B2GP-PLYP-D3(BJ)": 7.93}, "agreement": "They agree on its sign, and span 0.41 eV (5% of ωB97M-V's).", "of_which_eV": {"zero-point": -0.13, "spin–orbit": -0.04}}]}, {"parts": [{"species": "Rh(acac)", "name": "(acetylacetonato)rhodium", "spins": {"Rh(acac)": "singlet", "Rh(acac)⁺": "doublet", "Rh(acac)⁻": "doublet"}, "in_ωB97M-V_eV": {"adiabatic ionisation energy": 6.99, "adiabatic electron affinity": 0.54}}, {"species": "C2H4", "name": "ethylene", "spins": {"C2H4": "singlet", "C2H4⁺": "doublet"}, "in_ωB97M-V_eV": {"adiabatic ionisation energy": 10.23}, "notes": ["No form of C2H4⁻ was found that holds its electron and lies less than 1 eV above C2H4, in ωB97X-D3(BJ) and without zero-point energy."]}], "thresholds": [{"bond dissociation energy at 0 K": "Rh(acac)(C2H4) → Rh(acac) + C2H4", "eV": {"ωB97M-V": 1.74, "PBE0-D3(BJ)": 1.94, "r²SCAN-D4": 2.14, "B2GP-PLYP-D3(BJ)": 2.09}, "agreement": "They agree on its sign, and span 0.40 eV (23% of ωB97M-V's).", "of_which_eV": {"zero-point": -0.1, "spin–orbit": -0.03}}, {"dissociative ionisation": "e⁻ + Rh(acac)(C2H4) → Rh(acac)⁺ + C2H4 + 2 e⁻", "eV": {"ωB97M-V": 8.72, "PBE0-D3(BJ)": 8.77, "r²SCAN-D4": 8.85, "B2GP-PLYP-D3(BJ)": 8.97}, "agreement": "They agree on its sign, and span 0.25 eV (3% of ωB97M-V's).", "of_which_eV": {"zero-point": -0.08, "spin–orbit": -0.04}, "dissociation_energy_of_Rh(acac)(C2H4)⁺_into_these_in_ωB97M-V_eV": 1.71}, {"dissociative ionisation": "e⁻ + Rh(acac)(C2H4) → Rh(acac) + C2H4⁺ + 2 e⁻", "eV": {"ωB97M-V": 11.97, "PBE0-D3(BJ)": 12.15, "r²SCAN-D4": 12.31, "B2GP-PLYP-D3(BJ)": 12.37}, "agreement": "They agree on its sign, and span 0.40 eV (3% of ωB97M-V's).", "of_which_eV": {"zero-point": -0.16, "spin–orbit": -0.03}, "dissociation_energy_of_Rh(acac)(C2H4)⁺_into_these_in_ωB97M-V_eV": 4.96}, {"dissociative attachment": "e⁻ + Rh(acac)(C2H4) → Rh(acac)⁻ + C2H4", "eV": {"ωB97M-V": 1.2, "PBE0-D3(BJ)": 1.31, "r²SCAN-D4": 1.38, "B2GP-PLYP-D3(BJ)": 1.57}, "agreement": "They agree on its sign, and span 0.37 eV (31% of ωB97M-V's).", "of_which_eV": {"zero-point": -0.15, "spin–orbit": -0.02}, "dissociation_energy_of_Rh(acac)(C2H4)⁻_into_these_in_ωB97M-V_eV": 2.25}, {"ion pair": "e⁻ + Rh(acac)(C2H4) → Rh(acac)⁻ + C2H4⁺ + e⁻", "eV": {"ωB97M-V": 11.44, "PBE0-D3(BJ)": 11.52, "r²SCAN-D4": 11.55, "B2GP-PLYP-D3(BJ)": 11.85}, "agreement": "They agree on its sign, and span 0.41 eV (4% of ωB97M-V's).", "of_which_eV": {"zero-point": -0.21, "spin–orbit": -0.02}}]}], "notes": ["In ωB97M-V the lowest dissociative ionisation here is e⁻ + Rh(acac)(C2H4) → Rh(acac)⁺ + C2H4 + 2 e⁻, at 8.72 eV. It's the lowest in the other methods too.", "In ωB97M-V the lowest dissociative attachment here is e⁻ + Rh(acac)(C2H4) → Rh(C2H4) + acac⁻, at 0.66 eV. It's the lowest in the other methods too."]}, "structures": [{"species": "Rh(acac)(C2H4)", "spin": "singlet", "in_ωB97X-D3(BJ)": {"parts": [{"part": "Rh", "count": 1, "Hirshfeld_charge_e": 0.33}, {"part": "acac", "count": 1, "distances_Å": {"Rh–O": [1.964, 2.022]}, "Hirshfeld_charge_e": -0.21}, {"part": "C2H4", "count": 1, "distances_Å": {"Rh–C": [2.088, 2.088]}, "Hirshfeld_charge_e": -0.12}], "angles_degrees": {"C2H4–Rh–O": [90, 176], "O–Rh–O": [94]}, "zero_point_energy_eV": 4.582, "atoms_Å": "Rh 0.000 0.000 0.000; C 3.008 -1.557 2.655; C 1.899 -1.520 1.632; O 1.475 -0.357 1.336; C 1.417 -2.724 1.087; C 0.395 -2.848 0.130; C -0.005 -4.223 -0.354; O -0.270 -1.902 -0.408; H 2.658 -1.077 3.581; H 3.343 -2.579 2.877; H 3.859 -0.966 2.282; H 1.878 -3.648 1.437; H -1.074 -4.381 -0.146; H 0.581 -5.020 0.122; H 0.128 -4.273 -1.445; C -0.942 0.534 -1.785; C -1.894 0.447 -0.757; H -0.835 -0.276 -2.515; H -0.586 1.515 -2.126; H -2.542 -0.432 -0.671; H -2.287 1.359 -0.289"}}, {"species": "Rh(acac)(C2H4)⁺", "spin": "doublet", "⟨S²⟩_in_ωB97M-V": 0.75, "spins_relaxed": ["doublet", "quartet"], "starts_relaxed": {"by the learned potential": 32, "by DFT": 3}, "in_ωB97X-D3(BJ)": {"parts": [{"part": "Rh", "count": 1, "Hirshfeld_charge_e": 0.69, "Hirshfeld_spin": 0.96}, {"part": "acac", "count": 1, "distances_Å": {"Rh–O": [1.928, 1.95]}, "Hirshfeld_charge_e": 0.11, "Hirshfeld_spin": 0.03}, {"part": "C2H4", "count": 1, "distances_Å": {"Rh–C": [2.223, 2.223]}, "Hirshfeld_charge_e": 0.2, "Hirshfeld_spin": 0.01}], "angles_degrees": {"C2H4–Rh–O": [89, 176], "O–Rh–O": [95]}, "zero_point_energy_eV": 4.596, "atoms_Å": "Rh 0.000 0.000 0.000; C -0.605 -3.913 -1.379; C -0.058 -2.802 -0.530; O -0.505 -1.636 -0.886; C 0.831 -3.068 0.511; C 1.410 -2.114 1.367; C 2.355 -2.526 2.455; O 1.186 -0.852 1.293; H -0.322 -3.738 -2.428; H -0.232 -4.892 -1.057; H -1.705 -3.902 -1.326; H 1.100 -4.110 0.674; H 3.319 -2.016 2.305; H 2.510 -3.611 2.477; H 1.954 -2.189 3.423; C -0.729 1.130 -1.771; C -1.780 0.985 -0.896; H -0.598 0.435 -2.608; H -0.145 2.058 -1.800; H -2.504 0.173 -1.022; H -2.056 1.795 -0.210"}}, {"species": "Rh(acac)(C2H4)⁻", "spin": "doublet", "⟨S²⟩_in_ωB97M-V": 0.75, "spins_relaxed": ["doublet", "quartet"], "starts_relaxed": {"by the learned potential": 28, "by DFT": 4}, "in_ωB97X-D3(BJ)": {"parts": [{"part": "Rh", "count": 1, "Hirshfeld_charge_e": 0.16, "Hirshfeld_spin": 0.93}, {"part": "acac", "count": 1, "distances_Å": {"Rh–O": [2.214, 2.215]}, "Hirshfeld_charge_e": -0.63, "Hirshfeld_spin": 0.03}, {"part": "C2H4", "count": 1, "distances_Å": {"Rh–C": [2.031, 2.031]}, "Hirshfeld_charge_e": -0.53, "Hirshfeld_spin": 0.05}], "angles_degrees": {"C2H4–Rh–O": [138], "O–Rh–O": [83]}, "zero_point_energy_eV": 4.464, "atoms_Å": "Rh 0.000 0.000 0.000; C -3.032 -0.818 3.264; C -1.674 -0.554 2.615; O -1.692 -0.400 1.372; C -0.539 -0.507 3.463; C 0.795 -0.272 3.041; C 1.885 -0.258 4.111; O 1.188 -0.072 1.868; H -3.472 -1.723 2.814; H -2.971 -0.949 4.355; H -3.707 0.023 3.036; H -0.705 -0.664 4.532; H 2.397 0.717 4.087; H 2.634 -1.029 3.868; H 1.496 -0.439 5.125; C -0.423 0.187 -1.977; C 1.004 0.356 -1.729; H -0.765 -0.730 -2.488; H -1.016 1.073 -2.266; H 1.695 -0.438 -2.062; H 1.443 1.364 -1.835"}}], "notes_on_the_results": {"doubts": ["In ωB97M-V, Rh(C2H4)⁻ is a mixture of spins (⟨S²⟩ is 0.53, against 0.00 for a pure singlet), and no energy is corrected for that.", "The methods disagree on the spin of Rh(acac): the triplet is lower in B2GP-PLYP-D3(BJ), by up to 0.03 eV. The relaxed Rh(acac) is taken as the singlet in every method.", "In ωB97M-V, Rh(acac) is a mixture of spins (⟨S²⟩ is 0.41, against 0.00 for a pure singlet), and no energy is corrected for that.", "The methods disagree on the spin of Rh(acac)⁻: the quartet is lower in B2GP-PLYP-D3(BJ), by up to 0.12 eV. The relaxed Rh(acac)⁻ is taken as the doublet in every method.", "In ωB97M-V, Rh(acac)⁻ is a mixture of spins (⟨S²⟩ is 1.20, against 0.75 for a pure doublet), and no energy is corrected for that."]}, "run_times": ["ωB97X-D3(BJ) relaxations of a neutral species, with its vibrations, and its single points in four functionals and with spin–orbit coupling, and its ions at that structure, its Hartree–Fock orbitals and its dipole in small fields, in PySCF (21 atoms): 1,237 s on 16 vCPUs (Intel Xeon).", "search over the ions' shapes, conformers and spins, with the learned potential OrbMol-v2, 5 runs (6 to 21 atoms): 25 to 151 s each on 4 vCPUs (AMD EPYC).", "ωB97X-D3(BJ) relaxations of a cation, with its vibrations, and its single points in four functionals and with spin–orbit coupling, in PySCF (21 atoms): 892 s on 16 vCPUs (AMD EPYC).", "ωB97X-D3(BJ) relaxations of an anion, with its vibrations, and its single points in four functionals and with spin–orbit coupling, in PySCF (21 atoms): 2,542 s on 16 vCPUs (AMD EPYC).", "search over shapes, conformers and spins, with the learned potential OrbMol-v2 (7 atoms): 22 s on 4 vCPUs (AMD EPYC).", "ωB97X-D3(BJ) relaxations of a neutral species, with its vibrations, and its single points in four functionals and with spin–orbit coupling, and its ions at that structure, its Hartree–Fock orbitals and its dipole in small fields, in PySCF, 2 runs (6 to 7 atoms): 58 to 1,003 s each on 4 vCPUs (AMD EPYC).", "ωB97X-D3(BJ) relaxations of a cation, with its vibrations, and its single points in four functionals and with spin–orbit coupling, in PySCF, 2 runs (6 to 7 atoms): 63 to 447 s each on 4 vCPUs (AMD EPYC).", "ωB97X-D3(BJ) relaxations of an anion, with its vibrations, and its single points in four functionals and with spin–orbit coupling, in PySCF (7 atoms): 612 s on 4 vCPUs (AMD EPYC).", "ωB97X-D3(BJ) relaxations of a neutral species, with its vibrations, and its single points in four functionals and with spin–orbit coupling, and its ions at that structure, its Hartree–Fock orbitals and its dipole in small fields, in PySCF, 2 runs (14 to 15 atoms): 653 to 2,031 s each on 8 vCPUs (AMD EPYC).", "ωB97X-D3(BJ) relaxations of a cation, with its vibrations, and its single points in four functionals and with spin–orbit coupling, in PySCF, 2 runs (14 to 15 atoms): 431 to 1,425 s each on 8 vCPUs (AMD EPYC).", "ωB97X-D3(BJ) relaxations of an anion, with its vibrations, and its single points in four functionals and with spin–orbit coupling, in PySCF, 2 runs (14 to 15 atoms): 517 to 2,406 s each on 8 vCPUs (AMD EPYC, Intel Xeon).", "ωB97X-D3(BJ) relaxations of an anion, in PySCF (6 atoms): 246 s on 4 vCPUs (Intel Xeon)."]}